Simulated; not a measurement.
{"formula": "YMnO3", "space_group": "P6_3/mmc", "property": "surface energy and band edges", "of": {"face": "(1 0 -1 0)", "termination": "MnO2, with Y2O2 at 1.03 Å beneath it as cut"}, "method": {"name": "r²SCAN+U (U = 1.7 eV on Mn) on a slab, with HSE06 for the band edges that are marked so", "program": "dft", "known_error": "Magnets with a gap are untested, and on ten faces of other crystals ionisation energies were on average 0.8 eV too low in r²SCAN and 0.4 eV off in HSE06, and up to 1.7 and 1.1 too low. No slab in those tests had a U."}, "notes": ["The slab was started in the crystal's magnetic order, and no other was tried at the face.", "The band edges are the crystal's own, and leave out the face's states in the gap.", "The moments are sizes, for each element's outermost atoms, however deep those lie. Each is within a sphere whose radius is about 0.4 of its atom's shortest bond, so a change in that bond at the face changes the value by that alone.", "The cut breaks 9.9 Y–O (2.27 Å) and 4.9 Mn–O (2.07 Å) bonds per nm², for the two new faces together.", "In the slab's middle, the orbitals that have a U started from the crystal's own filling. Near its faces they went on from a thinner slab's, which had started from that too. The free atoms were slightly shaken. The outer ions' other fillings weren't searched, and one may lie lower.", "The slab is bare and stoichiometric. A learned potential (PET-OMat) chose its cut and starting positions, from which r²SCAN+U relaxed it, with its middle held. A reconstruction may have been missed.", "The remaining notes are on the crystal's structure and ground state.", "A real form can lie above another if it is made at high pressure or temperature. DFT can also misrank two forms, as r²SCAN puts rutile above anatase, and hcp Co above bcc.", "In our tests on oxides, the gap in r²SCAN with a U missed measured ones by 0.5 eV on average, and was about as often too wide as too narrow.", "r²SCAN+U can choose the wrong magnetic order, or give one to a crystal that really has none."], "caution": "Some of these results are doubtful; see the notes after them.", "values": {"surface_energy_J_per_m2": null, "ionisation_energy_eV": 5.06, "electron_affinity_eV": 3.93, "ionisation_energy_hse06_eV": 5.76, "electron_affinity_hse06_eV": 3.41, "gap_at_face_eV": 0.75, "filled_surface_states_above_valence_top_eV": 0.28, "empty_surface_states_below_conduction_bottom_eV": 0.1, "tensile_surface_stress_averaged_over_directions_N_per_m": 0.7, "outer_atoms_move_out_from_slab_middle_A": {"O": {"least": -0.14, "greatest": 0.04}, "Mn": -0.36}, "moment_within_spheres_of_topmost_atoms_μB": {"Mn": 3.19}, "their_moment_within_spheres_in_the_crystal_μB": {"Mn": 3.24}}, "structure": {"cell": {"a": 3.582, "c": 11.252}, "sites": [["Y", "2a", 0, 0, 0], ["Mn", "2c", "1/3", "2/3", 0.25], ["O", "2b", 0, 0, 0.25], ["O", "4f", "1/3", "2/3", 0.0846]], "relaxed_in": "r²SCAN+U (U = 1.7 eV on Mn)", "starting_structure": "a calculated one from the Materials Project", "slab": {"atoms": 60, "thickness_A": 18.6, "surface_cell": {"a": 3.59, "b": 11.25, "gamma": 90.0}}}, "ground_state": {"method": "r²SCAN+U", "program": "dft", "energy_above_hull_meV_per_atom": 22, "magnetic_order": "antiferromagnetic"}, "notes_on_the_results": {"notes": ["Relaxed in a learned potential, the crystal would itself distort in this face's cell. That may have lowered the surface energy by up to 0.11 J/m², so it isn't given as a value. The slab's free planes may have distorted too, so its other values are less sure.", "In HSE06 the crystal and the slab may have their open shells in different states, so its band edges are less sure.", "The surface stress isn't converged with thickness: a thinner slab gives 1.3 N/m.", "The remaining notes are on the crystal's structure and ground state.", "The crystal lies 22 meV per atom above another structure of this formula, a measured one (COD 2011820) in space group P6_3cm.", "In its magnetic order, a distortion strains the crystal by up to 0.3%, which is averaged out in the structure that is given."]}, "run_times": {"this_property": ["The learned potential PET-OMat, first guess at the structure, which DFT may not use (20 atoms): 9 s on 4 vCPUs (AMD EPYC).", "The learned potential PET-OMat, screening and relaxations of candidate slabs, 4 runs: from 62 s (at most 96 atoms, 1 face) to 8.5 min (at most 200 atoms, 6 faces) on 16 vCPUs (AMD EPYC), summing to 15 min.", "r²SCAN+U relaxation in a fixed cell, 10 runs (spin-polarised): from 30 s (20 atoms, 48 k-points, 6 steps) to 4.2 min (120 atoms, 6 k-points, cell with vacuum, 6 steps) on 16 vCPUs (AMD EPYC), summing to 16 min.", "r²SCAN+U single point, 3 runs (20 atoms, spin-polarised): from 26 s (56 k-points) to 33 s (54 k-points) on 4 vCPUs (AMD EPYC), summing to 87 s.", "r²SCAN+U single point, 12 runs (spin-polarised): from 19 s (20 atoms, 144 k-points) to 6.2 min (120 atoms, 6 k-points, cell with vacuum) on 16 vCPUs (AMD EPYC), summing to 19 min.", "r²SCAN+U single point (120 atoms, 40 k-points, spin-polarised, cell with vacuum): 15 min on 32 vCPUs (AMD EPYC).", "r²SCAN+U single point with band energies, 3 runs (spin-polarised, cell with vacuum): from 3.2 min (60 atoms, 24 k-points, bands at 29 k-points) to 6.1 min (120 atoms, 6 k-points, bands at 17 k-points) on 16 vCPUs (AMD EPYC), summing to 14 min.", "r²SCAN+U single point with band energies (20 atoms, 30 k-points, bands at 1 k-point, spin-polarised): 20 s on 4 vCPUs (AMD EPYC).", "HSE06 single point with band energies (20 atoms, 30 k-points, bands at 1 k-point, spin-polarised): 42 s on 16 vCPUs (AMD EPYC).", "HSE06 single point (40 atoms, 10 k-points, spin-polarised, cell with vacuum): 80 min on 16 vCPUs (AMD EPYC).", "HSE06 single point (80 atoms, 4 k-points, spin-polarised, cell with vacuum): 89 min on 32 vCPUs (AMD EPYC).", "HSE06 single point, unfinished (60 atoms, 4 k-points, spin-polarised, cell with vacuum): 6.7 h on 16 vCPUs (AMD EPYC).", "Together these used 201 vCPU-hours.", "These runs were for 4 cuts of its faces together."]}}